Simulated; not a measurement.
{"material": "HfO2 with Ce on 6.25% of the cation sites, stress-free", "series": ["Fluorite oxides with 2 Ce on cation sites, in a cell of 32 formula units, stress-free: the host changes", "HfO2 with 2 X on cation sites, in a cell of 32 formula units, stress-free: the element X changes", "HfO2 with n Ce on cation sites, in a cell of 32 formula units, stress-free: the number n changes", "HfO2 with 2 Ce on cation sites, in a cell of 32 formula units, stress-free: the dopants' arrangement changes"], "method": "Plane-wave PAW DFT in our DFT code, with static nuclei, in a neutral periodic cell of 32 formula units, Hf30Ce2O64. Structures were searched with the learned potential PET-MAD, which also proposed the steps, and relaxed on r²SCAN+rVV10's forces at the k-point (¼, ¼, ¼). Values in r²SCAN, PBEsol and LDA are each relaxed again in that functional, on its own lattice, and HSE06's are single points on the r²SCAN+rVV10 structures. Energies, gaps and charges are taken on four k-points that include Γ, after a search for lower electronic states, which also tries spin in the main method, and in the others if the gap is narrow. A gap is between the last filled and the first empty level there, a defect's included. The smooth cutoff is centred at 570 eV, or 510 eV in HSE06. The cell's edges are free and its angles held. The polar phase's long axis is a, its polar and spacer layers alternate along b, and its polar axis is c. Space groups are those of the pure oxides. The starting state was tested for a plateau by relaxing its atoms further, towards 0.001 eV/Å, and then its cell if they moved, and any fall of over 0.5 meV per formula unit was kept. The reversed states and any minimum on a route weren't tested so. The cations are in one fixed quasi-random arrangement. Coordinations are Hoppe's effective ones, with their weighted bond lengths. The dopants' and vacancies' sites aren't searched again in the reversed state, so it can differ in energy. Uniform reversal is a climbing elastic band on which the rows of anions along c are held in step, as is the ions' net shift along a and b. The atoms are otherwise free. A barrier is its top over the starting state. That top wasn't tested for a second unstable direction, so a lower way may lie beside it. The polarisation is half the charge that a reversal moves along c, by Berry phases. Those phases, and the images' and the reversed state's energies, are at (¼, ¼, ¼). The steepest slope is the field along c at which the band's own path would run downhill throughout. Nothing is relaxed in a field, so it only estimates the intrinsic coercive field. Real films switch by nuclei and moving walls, at lower fields. The free path holds no atoms, and its barrier depends on the cell's size. It was searched with PET-MAD, on which its way between the saddles rests. The other methods have only the saddle that is highest in the main one.", "known_errors": ["The checks against measurements give mean differences, for r²SCAN+rVV10 unless another method is named. Our marks were set beforehand. A value's is in brackets, and changes between compositions or stresses have to be within 50% of their size, with 80% going the right way.", "The polarisation by the tetragonal route, against spontaneous ones inferred from Y-doped HfO2 films: 12% off on 3 values (mark 20%). This met our marks.", "That polarisation, against √3 times the remanent one of (111) HfO2 films with Ce, Y or Zr: 2.1 times as large on 5 values (mark 20%); the changes are 46% off; 2 of 2 go the right way. This missed our marks. A remanent value counts only the part of a film that is polar and switches.", "The steepest slope of a uniform reversal's energy against its polarisation, on the route where it's least, against the coercive fields along c of (111) HfO2 films with Ce, Y or Zr: 7.7 times as large on 5 values (mark 50%). This missed our marks. Films switch by nuclei and moving walls.", "Barriers have no measured values. Other dopants weren't checked, nor the effects of vacancies or strain.", "VASP's r²SCAN+rVV10 differs by 4% on 22 barriers (of 74 meV per formula unit on average).", "In undoped crystals, on 24 barriers (of 106 meV per formula unit on average), the differences from the RPA are 5% for r²SCAN+rVV10, 7% for r²SCAN, 5% for PBEsol, 9% for LDA and 12% for HSE06.", "The free path is searched twice, the second time harder, and the lower sound one is kept. ", "Our DFT code warns that the Berry phases' mesh is coarse, but 2×2×4 k-points changed 15 polarisations by 0.3% at most.", "Another quasi-random arrangement of the dopants changed 48 uniform barriers by 11% on average, and 37 meV per formula unit at most."], "starting_state": {"r²SCAN+rVV10": {"a_b_c_A": [5.252, 5.046, 5.073], "volume_per_cation_site_A3": 33.61, "by_element": {"Ce": {"coordination": 6.7, "bond_A": 2.26, "bader_charge_e": 2.41}, "Hf": {"coordination": 6.8, "bond_A": 2.134, "bader_charge_e": 2.73}, "O": {"coordination": 3.4, "bond_A": 2.138, "bader_charge_e": -1.36}}, "mean_anion_shifts_from_fluorite_A": {"tetragonal_along_a": 0.348, "polar_along_c": 0.28, "antipolar_along_c": 0.282}}, "gap_eV": {"r²SCAN+rVV10": 2.39, "HSE06": 4.02}}, "uniform_reversal": {"by the tetragonal structure": {"motion": "The threefold oxygens go back through their fluorite sites, and the same layers end polar.", "barrier_meV_per_formula_unit": {"r²SCAN+rVV10": 72.3, "r²SCAN": 72.1, "PBEsol": 65.7, "LDA": 63.3, "HSE06": 67.4}, "polarisation_uC_per_cm2": {"r²SCAN+rVV10": 51.7, "r²SCAN": 49.7, "PBEsol": 51.8, "LDA": 54.1}, "steepest_slope_as_a_field_there_and_back_MV_per_cm": {"r²SCAN+rVV10": [17.1, 16.7], "r²SCAN": [16.8, 16.5], "PBEsol": [15.8, 15.4], "LDA": [16.3, 15.7]}, "reversed_state's_energy_meV_per_formula_unit": {"r²SCAN+rVV10": 3.3, "r²SCAN": 3.2, "PBEsol": 2.8, "LDA": 3.1}, "r²SCAN+rVV10": {"tetragonal_minimum": "yes", "anions'_mean_travel_against_the_cations_A": 0.56, "effective_charge_of_an_anion_over_that_travel_e": -1.94, "images": {"charge_switched_uC_per_cm2": [0.0, 6.8, 13.4, 20.2, 27.6, 34.1, 51.7, 70.1, 76.2, 83.2, 90.0, 96.6, 103.5], "energy_meV_per_formula_unit": [0.0, 8.5, 29.0, 52.5, 68.1, 71.5, 67.1, 72.3, 69.0, 54.7, 31.9, 11.7, 3.3], "largest_force_left_eV_per_A": 0.04}}, "top": {"r²SCAN+rVV10": {"a_b_c_A": [5.213, 5.073, 5.081], "volume_per_cation_site_A3": 33.59, "by_element": {"Ce": {"coordination": 7.3, "bond_A": 2.284, "bader_charge_e": 2.42}, "Hf": {"coordination": 6.4, "bond_A": 2.13, "bader_charge_e": 2.74}, "O": {"coordination": 3.2, "bond_A": 2.138, "bader_charge_e": -1.36}}, "mean_anion_shifts_from_fluorite_A": {"tetragonal_along_a": 0.28, "polar_along_c": -0.09, "antipolar_along_c": -0.057}}, "gap_eV": {"r²SCAN+rVV10": 2.64, "HSE06": 4.19}}}, "with the layers changing roles": {"motion": "The spacer layers turn polar as the polar ones turn into spacers. Halfway is the Pbcn structure, or the tetragonal one where the antipolar shift vanishes.", "barrier_meV_per_formula_unit": {"r²SCAN+rVV10": 84.2, "r²SCAN": 57.2, "PBEsol": 82.2, "LDA": 126.0, "HSE06": 44.2}, "HSE06_along_the_band": {"about": "The r²SCAN+rVV10 top is image 8, where the start is 0. HSE06 was run on each inner image whose r²SCAN+rVV10 energy over the start is positive and exceeds 80% of HSE06's at that top, and its highest counts as its top. Its own path wasn't relaxed.", "energy_by_image_meV_per_formula_unit": {"2": 30.8, "3": 44.2, "4": 40.2, "5": 16.2, "6": -0.6, "7": 16.2, "8": 40.2, "9": 44.2, "10": 30.9}}, "another_way": "In r²SCAN+rVV10 this band keeps an antipolar shift halfway, as the Pbcn structure does. A second band to the same state, begun by the tetragonal structure, has a barrier of 72.1 meV per formula unit. So this route's other values aren't for the lowest way to that state.", "polarisation_uC_per_cm2": {"r²SCAN+rVV10": 51.7, "r²SCAN": 49.6, "PBEsol": 51.8, "LDA": 54.1}, "steepest_slope_as_a_field_there_and_back_MV_per_cm": {"r²SCAN+rVV10": [16.3, 16.2], "r²SCAN": [14.3, 14.3], "PBEsol": [15.9, 15.8], "LDA": [20.7, 20.7]}, "reversed_state's_energy_meV_per_formula_unit": {"r²SCAN+rVV10": 0.0, "r²SCAN": 0.0, "PBEsol": 0.0, "LDA": 0.0}, "antipolar_shift_near_halfway_A": {"r²SCAN+rVV10": 0.39, "r²SCAN": 0.4, "PBEsol": 0.39, "LDA": 0.38}, "r²SCAN+rVV10": {"anions'_mean_travel_against_the_cations_A": 0.559, "effective_charge_of_an_anion_over_that_travel_e": -1.94, "images": {"charge_switched_uC_per_cm2": [0.0, 10.2, 21.1, 30.7, 38.0, 46.7, 51.7, 56.7, 65.4, 72.8, 82.3, 93.2, 103.4], "energy_meV_per_formula_unit": [0.0, 15.6, 51.5, 77.2, 84.3, 75.2, 68.2, 75.2, 84.3, 77.2, 51.7, 15.6, 0.0], "largest_force_left_eV_per_A": 0.04}}, "top": {"r²SCAN+rVV10": {"a_b_c_A": [5.525, 5.02, 5.145], "volume_per_cation_site_A3": 35.68, "by_element": {"Ce": {"coordination": 6.1, "bond_A": 2.246, "bader_charge_e": 2.43}, "Hf": {"coordination": 5.8, "bond_A": 2.087, "bader_charge_e": 2.74}, "O": {"coordination": 2.9, "bond_A": 2.094, "bader_charge_e": -1.36}}, "mean_anion_shifts_from_fluorite_A": {"tetragonal_along_a": 0.477, "polar_along_c": -0.085, "antipolar_along_c": 0.311}}, "gap_eV": {"r²SCAN+rVV10": 2.47, "HSE06": 4.14}}}, "across the cation planes": {"motion": "The threefold oxygens go on through a plane of cations, by the Pbcm structure. That moves charge the opposite way to the other two routes.", "barrier_meV_per_formula_unit": {"r²SCAN+rVV10": 163.9, "r²SCAN": 177.3, "PBEsol": 164.2, "LDA": 159.0, "HSE06": 194.2}, "polarisation_uC_per_cm2": {"r²SCAN+rVV10": 69.2, "r²SCAN": 70.6, "PBEsol": 69.3, "LDA": 69.0}, "steepest_slope_as_a_field_there_and_back_MV_per_cm": {"r²SCAN+rVV10": [17.2, 17.2], "r²SCAN": [18.2, 18.1], "PBEsol": [18.8, 18.8], "LDA": [19.5, 19.9]}, "reversed_state's_energy_meV_per_formula_unit": {"r²SCAN+rVV10": -0.1, "r²SCAN": -0.1, "PBEsol": -0.1, "LDA": -0.1}, "r²SCAN+rVV10": {"anions'_mean_travel_against_the_cations_A": 0.709, "effective_charge_of_an_anion_over_that_travel_e": -2.05, "images": {"charge_switched_uC_per_cm2": [0.0, 8.1, 19.1, 33.5, 50.4, 69.1, 88.2, 105.1, 119.5, 130.4, 138.5], "energy_meV_per_formula_unit": [0.0, 10.4, 43.9, 95.8, 144.3, 163.8, 143.8, 94.8, 43.2, 10.3, -0.1], "largest_force_left_eV_per_A": 0.04}}, "top": {"r²SCAN+rVV10": {"a_b_c_A": [5.275, 4.999, 4.976], "volume_per_cation_site_A3": 32.8, "by_element": {"Ce": {"coordination": 6.6, "bond_A": 2.265, "bader_charge_e": 2.4}, "Hf": {"coordination": 6.2, "bond_A": 2.117, "bader_charge_e": 2.72}, "O": {"coordination": 3.1, "bond_A": 2.112, "bader_charge_e": -1.35}}, "mean_anion_shifts_from_fluorite_A": {"tetragonal_along_a": 0.374, "polar_along_c": 0.621, "antipolar_along_c": 0.621}}, "gap_eV": {"r²SCAN+rVV10": 2.39, "HSE06": 3.97}}}}, "easiest_uniform_route": {"r²SCAN+rVV10": "with the layers changing roles or by the tetragonal structure (within 2 meV)", "r²SCAN": "with the layers changing roles", "note": "r²SCAN+rVV10 counts the second band with the layers changing roles. The other methods have only the first bands."}, "lowest_free_path_found": {"search": "PET-MAD relaxed 14 paths, towards 3 reversed states. The one that was kept, by its r²SCAN+rVV10 top, began as the route across the cation planes, taken by single rows of oxygen. It has 5 high summits in PET-MAD, of which r²SCAN+rVV10 refined 1. No path began from the second, lower band with the layers changing roles, which might have led to a lower one.", "barrier_meV_per_formula_unit": {"r²SCAN+rVV10": 56.9, "r²SCAN": 61.6, "PBEsol": 56.6, "LDA": 55.7}, "PET-MAD": {"deepest_well_on_the_way_under_both_polar_states_meV_per_formula_unit": 10}, "r²SCAN+rVV10": {"barrier_eV_per_cell": 1.82, "barrier_over_the_lowest_uniform_one": 0.79, "rows_of_oxygen_at_the_top": {"under a fifth of the way": 0, "on their way": 2, "over four fifths of the way": 6}}, "top": {"r²SCAN+rVV10": {"a_b_c_A": [5.246, 5.022, 5.061], "volume_per_cation_site_A3": 33.34, "by_element": {"Ce": {"coordination": 6.5, "bond_A": 2.262, "bader_charge_e": 2.41}, "Hf": {"coordination": 6.7, "bond_A": 2.132, "bader_charge_e": 2.73}, "O": {"coordination": 3.3, "bond_A": 2.134, "bader_charge_e": -1.35}}, "mean_anion_shifts_from_fluorite_A": {"tetragonal_along_a": 0.319, "polar_along_c": 0.829, "antipolar_along_c": 0.824}}, "gap_eV": {"r²SCAN+rVV10": 2.32, "HSE06": 3.91}}}, "changes": {"from": "HfO2, stress-free", "the barrier to uniform reversal by the tetragonal structure, in meV per formula unit": {"r²SCAN+rVV10": -13.3, "r²SCAN": -12.5, "PBEsol": -14.1, "LDA": -15.6, "HSE06": -12.8, "methods_agree_on_the_sign": "yes"}, "the barrier to uniform reversal with the layers changing roles, in meV per formula unit": {"r²SCAN+rVV10": -8.6, "r²SCAN": -8.3, "PBEsol": -8.1, "LDA": -8.6, "HSE06": -7.8, "methods_agree_on_the_sign": "yes"}, "the barrier to uniform reversal across the cation planes, in meV per formula unit": {"r²SCAN": -4.7, "PBEsol": -6.3, "LDA": -7.2, "HSE06": -5.9, "methods_agree_on_the_sign": "yes"}, "the barrier on the lowest free path found, in meV per formula unit": {"r²SCAN+rVV10": -4.0, "PBEsol": -3.4, "LDA": -4.0, "methods_agree_on_the_sign": "yes"}, "the polarisation that reverses by the tetragonal structure, in μC/cm²": {"r²SCAN+rVV10": -2.2, "r²SCAN": -2.5, "PBEsol": -2.6, "LDA": -2.8, "methods_agree_on_the_sign": "yes"}, "the polarisation that reverses across the cation planes, in μC/cm²": {"r²SCAN+rVV10": 1.0, "r²SCAN": 1.3, "PBEsol": 1.6, "LDA": 1.6, "methods_agree_on_the_sign": "yes"}}, "r²SCAN+rVV10_structure_at_the_top_by_the_tetragonal_structure": {"cell_A": [[10.426, 0.0, 0.0], [0.0, 10.146, 0.0], [0.0, 0.0, 10.162]], "fractional_positions": {"Ce": "0.9970 0.0014 0.0200; 0.2525 0.5014 0.2705", "Hf": "0.9964 0.0027 0.5238; 0.0047 0.2490 0.2762; 0.0018 0.2529 0.7709; 0.9945 0.5044 0.0228; 0.9954 0.5010 0.5240; 0.0021 0.7507 0.2744; 0.0035 0.7456 0.7710; 0.2546 0.0011 0.2739; 0.2563 0.0065 0.7738; 0.2470 0.2498 0.0203; 0.2475 0.2482 0.5258; 0.2543 0.5038 0.7747; 0.2486 0.7533 0.0212; 0.2436 0.7501 0.5269; 0.4972 0.0005 0.0261; 0.4935 0.0030 0.5251; 0.5064 0.2459 0.2748; 0.5069 0.2492 0.7757; 0.4996 0.5000 0.0233; 0.4946 0.5043 0.5278; 0.5064 0.7479 0.2772; 0.5029 0.7498 0.7764; 0.7546 0.0024 0.2778; 0.7509 0.0003 0.7722; 0.7446 0.2480 0.0276; 0.7453 0.2486 0.5251; 0.7556 0.5015 0.2747; 0.7537 0.5014 0.7750; 0.7427 0.7474 0.0244; 0.7445 0.7468 0.5250", "O": "0.1518 0.1278 0.1472; 0.0999 0.1153 0.3906; 0.1497 0.1158 0.6393; 0.1107 0.1294 0.8860; 0.0940 0.3703 0.1387; 0.1474 0.3621 0.3958; 0.0937 0.3684 0.6396; 0.1573 0.3736 0.8909; 0.1417 0.6269 0.1351; 0.0984 0.6243 0.3983; 0.1476 0.6182 0.6439; 0.1001 0.6209 0.8906; 0.1038 0.8694 0.1480; 0.1596 0.8680 0.3907; 0.0900 0.8645 0.6361; 0.1536 0.8709 0.8864; 0.4007 0.1273 0.1501; 0.3507 0.1309 0.3995; 0.3986 0.1319 0.6499; 0.3550 0.1323 0.8984; 0.3542 0.3785 0.1259; 0.4100 0.3798 0.3889; 0.3415 0.3873 0.6322; 0.4092 0.3887 0.8781; 0.4014 0.6334 0.1437; 0.3596 0.6391 0.4041; 0.3978 0.6311 0.6514; 0.3508 0.6325 0.8973; 0.3449 0.8863 0.1317; 0.4106 0.8902 0.3796; 0.3414 0.8871 0.6331; 0.4031 0.8853 0.8840; 0.6477 0.1146 0.1447; 0.6021 0.1145 0.3947; 0.6474 0.1199 0.6447; 0.6019 0.1198 0.8956; 0.5958 0.3627 0.1358; 0.6599 0.3608 0.3828; 0.5939 0.3671 0.6364; 0.6568 0.3680 0.8881; 0.6488 0.6152 0.1436; 0.6032 0.6136 0.3941; 0.6471 0.6189 0.6455; 0.6013 0.6206 0.8944; 0.5928 0.8622 0.1351; 0.6585 0.8613 0.3845; 0.5909 0.8672 0.6371; 0.6518 0.8685 0.8882; 0.8900 0.1384 0.1526; 0.8514 0.1312 0.4002; 0.8996 0.1319 0.6468; 0.8491 0.1328 0.8932; 0.8430 0.3892 0.1292; 0.9061 0.3873 0.3820; 0.8437 0.3848 0.6335; 0.9074 0.3859 0.8814; 0.8979 0.6311 0.1494; 0.8510 0.6319 0.3984; 0.8965 0.6304 0.6476; 0.8496 0.6266 0.9004; 0.8417 0.8792 0.1387; 0.9089 0.8885 0.3811; 0.8388 0.8888 0.6267; 0.8953 0.8762 0.8752"}}, "run_times": ["tighter r²SCAN+rVV10 relaxations of the phases in our DFT code, 15 runs (96 atoms): 58 to 123 s each on 8 vCPUs (AMD EPYC).", "one route's r²SCAN+rVV10 relaxations and elastic bands in our DFT code, with starts and steps from PET-MAD, 3 runs (96 atoms): 1,134 to 1,464 s each on 4 vCPUs (AMD EPYC).", "a search for paths with PET-MAD, and its r²SCAN+rVV10 saddles in our DFT code (96 atoms): 934 s on 8 vCPUs (AMD EPYC).", "a search for paths with PET-MAD, and its r²SCAN+rVV10 saddles in our DFT code (96 atoms): 1,071 s on 16 vCPUs (AMD EPYC).", "r²SCAN+rVV10 single points in our DFT code, with a search for lower electronic states and Bader charges (96 atoms): 1,455 s on 8 vCPUs (AMD EPYC).", "the phases, bands and saddle relaxed again in r²SCAN, in our DFT code, with steps from PET-MAD (96 atoms): 2,716 s on 4 vCPUs (AMD EPYC).", "tighter r²SCAN relaxations of the phases in our DFT code (96 atoms): 345 s on 8 vCPUs (AMD EPYC).", "r²SCAN single points in our DFT code, with a search for lower electronic states (96 atoms): 754 s on 8 vCPUs (AMD EPYC).", "the phases, bands and saddle relaxed again in PBEsol, in our DFT code, with steps from PET-MAD (96 atoms): 1,742 s on 4 vCPUs (AMD EPYC).", "tighter PBEsol relaxations of the phases in our DFT code (96 atoms): 603 s on 8 vCPUs (Intel Xeon).", "PBEsol single points in our DFT code, with a search for lower electronic states (96 atoms): 471 s on 8 vCPUs (AMD EPYC).", "the phases, bands and saddle relaxed again in LDA, in our DFT code, with steps from PET-MAD (96 atoms): 3,152 s on 4 vCPUs (AMD EPYC).", "tighter LDA relaxations of the phases in our DFT code (96 atoms): 520 s on 8 vCPUs (Intel Xeon).", "LDA single points in our DFT code, with a search for lower electronic states (96 atoms): 417 s on 8 vCPUs (AMD EPYC).", "HSE06 single points in our DFT code, with a search for lower electronic states, 2 runs (96 atoms): 123 to 126 s each on one H100.", "r²SCAN+rVV10 single points in our DFT code, with a search for lower electronic states and Berry phases (96 atoms): 2,036 s on 8 vCPUs (AMD EPYC).", "r²SCAN single points in our DFT code, with a search for lower electronic states and Berry phases (96 atoms): 1,915 s on 8 vCPUs (AMD EPYC).", "PBEsol single points in our DFT code, with a search for lower electronic states and Berry phases (96 atoms): 1,133 s on 8 vCPUs (AMD EPYC).", "LDA single points in our DFT code, with a search for lower electronic states and Berry phases (96 atoms): 1,462 s on 8 vCPUs (AMD EPYC).", "r²SCAN+rVV10 single points in our DFT code, with a search for lower electronic states, 2 runs (96 atoms): 247 to 272 s each on 8 vCPUs (AMD EPYC).", "one route's r²SCAN+rVV10 relaxations and elastic bands in our DFT code, with starts and steps from PET-MAD (96 atoms): 588 s on 8 vCPUs (AMD EPYC).", "r²SCAN+rVV10 single points in our DFT code, with a search for lower electronic states (96 atoms): 323 s on 16 vCPUs (Intel Xeon)."]}